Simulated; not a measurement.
{"step": "cyclo[C(CHCH2)CHCHCHCH]* → cyclo[C(CHCH)CHCHCHCH]* + H*", "face": "Rh(111)", "about": "Part of a network of reactions for the thermal atomic layer deposition of Rh on itself. The slab was cut from the crystal at rev-vdW-DF2's lattice (a = 3.811 Å), and is 6.6 Å thick, with its lowest 50% of atoms held. In rev-vdW-DF2's tests of this slab with Cl, CO and an adatom, a finer k-mesh than the energies' moved an energy of adsorption by up to 0.01 eV (0.6%), a wider cell (where the site was the same) by 0.04 eV (2.1%), and more held layers by 0.06 eV (3.0%), where the percentages are of those energies' mean size. The clean slab has no moment in rev-vdW-DF2, but r²SCAN+rVV10 has a magnetic state that is 3 meV an atom lower, which isn't used.", "method": "Plane-wave PAW DFT in our DFT code. rev-vdW-DF2 made the structures and vibrations, from starts that learned potentials proposed, and r²SCAN+rVV10, optB88-vdW and RPBE are single points on those structures. optB88-vdW is close kin to rev-vdW-DF2, so their agreement shows little, and RPBE has no dispersion, so it binds large fragments too weakly. A star marks what is adsorbed. Each fragment is alone in its cell on a clean face, where a film that grows is crowded and rough. Energies are electronic, with no zero-point energy unless they say so. The slab is Rh64, with its lowest 32 atoms held, in a cell of 1.01 nm² by 22.5 Å, with a dipole correction. Its k-mesh is 2×2 shifted for structures and 3×3 shifted for energies, which are extrapolated from a Gaussian smearing of 0.2 eV. Each energy had a search for lower electronic states. rev-vdW-DF2's also tested for a magnet, and the other methods have spin only where it found one. Wavenumbers are with the slab held still, so by the reduced mass the stretch of a bond to one of its atoms is too low, by up to about half where that atom is much the lighter. Reactants and products are each at their lowest found, and apart, from runs that aren't among those timed here. Atoms count as bonded within 1.22 times the sum of their covalent radii plus 0.1 Å, and hollows of different stacking aren't told apart.", "search": "The learned potential PET-MAD began 18 scans and 40 guesses with the bonds half made, and refined the lowest, which it also tried at 24 other places. Another learned potential climbed from 32 copies of the lowest tops. DFT tried 1 of the lowest paths, and a lower one may exist. Moves between sites and conformers are taken to be faster than the step. One calculator jumped between all these structures, which is the likely cause of any warning on its trajectory's energy.", "known_errors": ["Against 15 barriers of small molecules on Ru, Rh, Ir and NiAl, derived from measurements (three are those of functionals that match molecular beams, one of them RPBE), the mean absolute error was 0.41 eV (46% of the mean size) in rev-vdW-DF2, 0.50 (55%) in r²SCAN+rVV10, 0.35 (39%) in optB88-vdW and 0.16 (18%) in RPBE. On average rev-vdW-DF2 put the 7 from the gas 0.56 eV (77%) too low, the 5 splittings on the surface 0.29 eV (31%) too low and the 3 recombinations 0.28 eV (22%) too high. In rev-vdW-DF2, 29 differences between them of over 0.2 eV (0.87 on average) were 58% off, and 86% had the right sign. So rev-vdW-DF2 missed our pass mark (0.2 eV and 25%, with differences under 50% off and 85% right in sign). RPBE met it. Trends between faces are barely tested. No measured case had a halogen, a precursor or a large ligand, or was on Mo or a silicide.", "A random 162 steps were searched again on PET-MAD alone, about three times as hard and from another seed. In rev-vdW-DF2 its top was over 0.1 eV lower (about 14% of a typical barrier) in 24, and that much higher in 11. Only 10 of the lower ones were converged saddles that lead to the products, and those were at most 0.5 eV lower.", "As a test of the program alone, VASP made r²SCAN+rVV10 single points on the same structures for 1099 steps of smaller fragments without spin. Its barriers differed from our DFT code's by a mean 0.004 eV (0.6% of their mean size), and by at most 0.03."], "outcome": "The top is a saddle that was converged on DFT's forces, with a negative curvature along its mode. DFT relaxations from its two sides gave the structures before and after it. Those could stop at 0.05 eV/Å, so either may be a shelf and no true minimum.", "top_above_the_reactants_eV": {"rev-vdW-DF2": 0.54, "r²SCAN+rVV10": 0.51, "optB88-vdW": 0.64, "RPBE": 0.66, "range": "0.15 eV, 26% of their mean size (0.13 eV without RPBE)"}, "reaction_energy_eV": {"rev-vdW-DF2": 0.0, "r²SCAN+rVV10": -0.07, "optB88-vdW": 0.11, "RPBE": 0.12, "range": "0.19 eV, of values near zero (0.18 eV without RPBE)", "signs": "differ"}, "rates": {"about": "By transition-state theory, at kT/h over the highest in free energy of the top and the two sides, with no tunnelling, diffusion or count of equivalent paths. Where two fragments meet, a constant is per site, and is to be multiplied by both coverages. The adsorbate's atoms vibrate harmonically on a rigid slab, with imaginary modes and those under 50 cm⁻¹ raised to that, which understates the entropy of what is loosely bound.", "°C": [200, 300, 400], "forward": {"rev-vdW-DF2_zero_point_change_to_the_top_eV": -0.17, "rev-vdW-DF2_prefactor_over_the_top_at_300_°C_per_s": "5.0e+12", "log10_rate_constant_per_s": {"rev-vdW-DF2": [8.7, 9.5, 10.0], "r²SCAN+rVV10": [9.0, 9.7, 10.2], "optB88-vdW": [7.6, 8.5, 9.2], "RPBE": [7.4, 8.4, 9.1], "range": [1.6, 1.3, 1.1], "range_without_RPBE": [1.4, 1.2, 1.0]}}, "backward": {"rev-vdW-DF2_zero_point_change_to_the_top_eV": 0.0, "rev-vdW-DF2_prefactor_over_the_top_at_300_°C_per_s": "1.0e+13", "log10_rate_constant_per_s": {"rev-vdW-DF2": [7.2, 8.3, 9.0], "r²SCAN+rVV10": [6.8, 7.9, 8.7], "optB88-vdW": [7.2, 8.3, 9.0], "RPBE": [7.2, 8.2, 9.0], "range": [0.4, 0.4, 0.3], "range_without_RPBE": [0.4, 0.4, 0.3]}}}, "in_rev-vdW-DF2": {"apart": {"cyclo[C(CHCH2)CHCHCHCH]*": "C to 1 Rh (×7)", "cyclo[C(CHCH)CHCHCHCH]*": "C to 2 Rh; C to 1 Rh (×6)", "H*": "H to 3 Rh"}, "along_the_path": {"before": {"eV_against_the_top_on_the_structures_mesh": -0.53, "parting_C1–H3_Å": 1.09, "bonded": "C to 1 Rh (×7)"}, "top": {"eV_against_the_top_on_the_structures_mesh": 0.0, "parting_C1–H3_Å": 1.61, "bonded": "C to 2 Rh; H to 1 Rh; C to 1 Rh (×6)"}, "after": {"eV_against_the_top_on_the_structures_mesh": -0.52, "parting_C1–H3_Å": 2.99, "bonded": "C to 2 Rh; H to 3 Rh; C to 1 Rh (×6)"}}, "at_the_top": {"bonds_to_the_slab_Å": {"C1–Rh(s)": [2.04, 2.19], "H3–Rh(s)": [1.62], "C4–Rh(s)": [2.14], "C6–Rh(s)": [2.35], "C7–Rh(s)": [2.12], "C9–Rh(s)": [2.2], "C11–Rh(s)": [2.22], "C13–Rh(s)": [2.13]}, "own_bonds_Å": {"C1–C4": 1.44, "C4–C6": 1.46, "C6–C7": 1.48, "C7–C9": 1.47, "C9–C11": 1.44, "C6–C13": 1.45, "C11–C13": 1.48}, "bader_charge_e": -0.33, "bader_charges_e": {"C1": -0.22, "C4": -0.06, "C6": -0.06, "C7": -0.09, "C9": -0.08, "C11": -0.09, "C13": -0.09}, "work_function_eV": {"clean": 5.43, "with_it": 4.3}, "d_band_centre_of_the_bonded_atoms_when_clean_eV": -1.77, "largest_move_of_a_slab_atom_Å": 0.2, "wavenumbers_cm-1": "795i 108 132 179 288 318 355 376 421 449 504 522 580 604 678 754 756 772 788 812 863 875 892 952 960 1029 1056 1112 1188 1194 1253 1286 1316 1351 1407 1855 2918 3006 3044 3072 3086 3098", "structure_Å": "C1 0.00 0.00 1.70; H2 0.10 -0.96 2.23; H3 1.50 0.59 1.78; C4 -1.06 0.85 2.16; H5 -1.81 0.39 2.82; C6 -1.11 2.30 2.07; C7 -2.39 3.04 2.11; H8 -3.26 2.62 2.63; C9 -2.05 4.47 2.21; H10 -2.74 5.20 2.64; C11 -0.62 4.61 2.20; H12 -0.08 5.46 2.62; C13 -0.03 3.26 2.11; H14 0.96 3.03 2.53; Rh(s) -1.45 0.39 0.11; Rh(s) 1.31 0.42 0.18; Rh(s) -0.05 2.79 0.04; Rh(s) -2.81 2.77 0.05; Rh(s) -1.42 5.10 0.20"}}, "run_times": ["a search for a fragment's poses with the learned potential PET-MAD (78 atoms): 491 s on 16 vCPUs (AMD EPYC).", "a search for a step's saddles with the learned potential PET-MAD (78 atoms): 733 s on 16 vCPUs (AMD EPYC).", "rev-vdW-DF2 search for a saddle and its ends in our DFT code, with the learned potential PET-MAD choosing the steps (78 atoms): 331 s on 16 vCPUs (AMD EPYC).", "rev-vdW-DF2 relaxation of a slab in our DFT code (64 atoms): 27 s on 16 vCPUs (AMD EPYC).", "rev-vdW-DF2 single point on a slab in our DFT code, with a search for lower electronic states, 3 runs (64 to 78 atoms): 21 to 544 s each on 16 vCPUs (AMD EPYC, Intel Xeon).", "r²SCAN+rVV10 single point on a slab in our DFT code, with a search for lower electronic states, 2 runs (64 to 78 atoms): 103 to 131 s each on 16 vCPUs (AMD EPYC).", "optB88-vdW single point on a slab in our DFT code, with a search for lower electronic states, 2 runs (64 to 78 atoms): 43 to 108 s each on 16 vCPUs (AMD EPYC, Intel Xeon).", "RPBE single point on a slab in our DFT code, with a search for lower electronic states, 2 runs (64 to 78 atoms): 26 to 41 s each on 16 vCPUs (AMD EPYC).", "searches for saddles and their ends with a learned potential, and not DFT (78 atoms): 6 s on one shared H100.", "rev-vdW-DF2 force constants of an adsorbate by finite differences in our DFT code, 3 runs (78 atoms): 357 to 1,350 s each on 16 vCPUs (AMD EPYC, Intel Xeon)."]}